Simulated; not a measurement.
{"formula": "BaAl2Se4", "space_group": "Cccm", "property": "refractive index and optical absorption", "method": {"name": "r²SCAN+rVV10 by independent particles, moved to HSE06's gap, without excitons, local fields, phonons or spin–orbit coupling", "program": "dft", "known_error": "In our tests on 54 crystals with direct gaps over 1.2 eV, it missed the refractive index measured below the gap by 3% on average, while Abbe numbers were about a quarter too high, and absorption near the edge was often only half the measured."}, "notes": ["Coordinates of k are in the reciprocal axes of the conventional cell.", "The remaining notes are on the crystal's structure and ground state.", "The gap in r²SCAN+rVV10 is typically 20 to 30% too narrow, by our tests."], "values": {"refractive_index_at_long_wavelengths": 2.22, "electronic_permittivity": 4.91, "refractive_index_at_589_nm": 2.3, "refractive_index_at_589_nm_by_polarisation": {"along a": 2.35, "along b": 2.27, "along c": 2.28}, "birefringence_at_long_wavelengths": 0.07, "birefringence_at_589_nm": 0.08, "abbe_number": 20, "onset_of_direct_absorption_at_1_per_μm_eV": 4.38, "onset_above_band_gap_eV": 0.35, "onset_of_direct_absorption_at_10_per_μm_eV": 4.92, "direct_absorption_at_589_nm_per_μm": 0, "efficiency_of_an_ideal_solar_cell_0.5_μm_thick_by_direct_absorption_percent": 0.0}, "structure": {"cell": {"a": 6.192, "b": 11.353, "c": 11.385}, "sites": [["Ba", "4a", 0, 0, 0.25], ["Al", "8l", 0.0007, 0.2568, 0], ["Se", "8k", 0.25, 0.25, 0.1612], ["Se", "8l", 0.2404, 0.911, 0]], "relaxed_in": "r²SCAN+rVV10", "starting_structure": "a calculated one from the Materials Project"}, "ground_state": {"method": "r²SCAN+rVV10", "program": "dft", "energy_above_hull_meV_per_atom": 0, "magnetic_order": "none"}, "notes_on_the_results": {"notes": ["Every transition is moved up by 0.54 eV, which makes the least direct gap 4.13 eV, as in HSE06. The band gap in HSE06 is 4.03 eV, and without phonons nothing is absorbed between the two.", "The transition across r²SCAN+rVV10's least direct gap, at the zone-boundary point k = (0, 1, 0), is forbidden or nearly so: its Kane energy 2|p|²/m is under 0.01 eV. The first transition at that point whose mean Kane energy is 1 eV or more lies 1.03 eV higher.", "Some polarisation reaches 1 per μm at 4.35 eV, and at 4.46 eV all of them do, a spread of 0.11 eV. By axis, it is first reached at 4.46 eV along a, 4.35 eV along b and 4.37 eV along c.", "Up to 11 eV, the mean ε₂, smoothed, has a peak of 11 at 6.3 eV.", "Spin–orbit coupling, which is left out, narrows the band gap by 0.15 eV, but hardly changes the least direct one.", "The onsets share the error of HSE06's gap. In our tests on crystals other than halides to which it gave 4 to 6 eV, HSE06 missed 14 measured band gaps by 0.4 eV on average, nearly always too narrow, and 28 edges of absorption by as much, either way."]}, "run_times": {"this_property": ["HSE06 single point with band energies (14 atoms, 18 k-points, bands at 6 k-points): 29 s on 16 vCPUs (AMD EPYC).", "r²SCAN+rVV10 single point with independent-particle optics, 2 runs (14 atoms, 48 k-points): 37 s (1 k-point for the optics, 45 empty bands) and 9.8 min (81 empty bands) on 4 vCPUs (AMD EPYC).", "Together these used 49 vCPU-minutes."]}}